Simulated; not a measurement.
{"material": "amorphous Al₆₂Ba₂₀Si₁₈ oxynitride with 34% N", "nominal_atomic_percent": {"Al": 27.27, "Ba": 8.8, "N": 19.05, "O": 36.97, "Si": 7.92}, "how_its_cells_were_made": "The learned potential PET-MAD-S 1.6 cooled 6 melts of about 100 atoms (starting temperature 3700 to 4300 K) at 82 to 96 K/ps, with its pressure corrected to DFT's, to 45% of their starting temperature, and then to 300 K in a few ps. VASP, in r²SCAN+rVV10 without spin, then relaxed each glass's atoms and volume at 0 K. Springs kept the hot anions from pairing. So fast a quench leaves more disorder than a real glass has, and the composition may really crystallise or unmix.", "cell": "Number 2 of 6. One cell's values scatter about the glass's.", "atoms_in_the_cell": {"Al": 27, "Ba": 9, "N": 19, "O": 37, "Si": 8}, "structure": {"method": "A learned potential's quench, last relaxed in r²SCAN+rVV10 by our DFT code.", "cubic_cell_side_angstrom": 11.045, "positions_angstrom": {"Al": [[6.06, 2.16, 0.41], [0.41, 2.94, 7.59], [2.5, 6.38, 10.66], [3.14, 4.24, 4.75], [8.89, 8.93, 4.9], [10.11, 6.37, 4.0], [2.96, 9.54, 10.79], [7.69, 4.36, 4.69], [0.52, 0.8, 10.53], [4.9, 0.28, 9.64], [5.32, 5.57, 6.34], [1.16, 8.01, 8.81], [9.07, 0.62, 0.76], [2.47, 5.12, 7.84], [1.61, 5.72, 2.31], [5.4, 2.61, 5.61], [2.67, 1.26, 5.81], [5.11, 3.81, 8.61], [6.99, 2.02, 8.38], [7.55, 3.18, 2.1], [7.71, 1.3, 4.74], [7.98, 4.98, 8.18], [7.75, 10.12, 9.72], [9.24, 8.0, 8.12], [5.33, 5.26, 1.48], [3.97, 7.5, 1.9], [7.54, 6.9, 2.69]], "Ba": [[6.05, 10.04, 6.52], [3.04, 3.16, 0.86], [3.82, 0.12, 3.29], [11.0, 2.83, 3.77], [2.37, 7.87, 5.27], [10.99, 10.79, 6.45], [5.55, 7.4, 9.61], [10.48, 3.99, 10.51], [10.74, 8.37, 1.06]], "N": [[3.29, 3.83, 8.97], [10.37, 2.27, 6.36], [5.01, 0.66, 0.39], [3.32, 10.68, 6.4], [4.12, 9.65, 9.22], [8.48, 3.13, 8.53], [2.31, 4.28, 3.19], [5.72, 3.46, 1.68], [0.92, 2.09, 9.29], [5.64, 6.69, 2.79], [8.41, 10.71, 4.42], [8.14, 2.83, 3.79], [3.45, 5.34, 6.21], [7.4, 8.45, 3.73], [3.45, 0.97, 8.83], [6.1, 5.26, 7.99], [0.62, 4.73, 7.83], [3.92, 6.09, 0.68], [4.19, 9.18, 1.14]], "O": [[9.24, 10.93, 10.21], [4.61, 8.87, 4.19], [5.86, 7.12, 5.63], [5.94, 1.15, 4.82], [6.29, 10.52, 2.42], [8.37, 4.23, 6.29], [3.72, 2.56, 5.09], [10.51, 8.16, 9.34], [10.19, 8.12, 4.08], [7.73, 1.75, 0.97], [8.56, 5.67, 9.85], [2.39, 7.31, 2.7], [6.64, 0.31, 8.91], [2.03, 2.36, 7.04], [5.93, 4.28, 5.13], [1.35, 5.38, 0.49], [5.55, 2.55, 7.36], [8.46, 6.99, 1.21], [10.94, 5.89, 2.59], [10.8, 5.59, 5.38], [1.68, 10.73, 0.1], [10.62, 1.48, 0.82], [1.62, 9.67, 8.26], [5.97, 2.74, 9.79], [1.9, 8.09, 10.63], [7.74, 8.69, 8.75], [9.28, 6.27, 7.53], [8.85, 10.24, 1.82], [6.71, 9.59, 11.04], [7.82, 1.54, 6.57], [8.34, 5.82, 3.87], [9.15, 8.93, 6.59], [8.51, 4.39, 1.2], [6.46, 5.74, 0.25], [2.5, 6.59, 8.87], [1.53, 0.9, 4.55], [0.62, 7.34, 7.15]], "Si": [[5.55, 10.19, 0.95], [2.55, 2.32, 8.67], [3.08, 10.46, 8.08], [7.74, 10.05, 3.0], [8.9, 2.78, 6.92], [10.84, 5.92, 6.97], [5.77, 7.78, 4.14], [8.04, 5.67, 0.31]]}}, "density": {"method": "The volume that VASP's r²SCAN+rVV10 gave after the learned potential's quench.", "known_error": "It was 4% from the measured density (root mean square) in 45 oxide glasses and dense films.", "g_per_cm3": 3.76}, "thermal_conductivity": {"method": "Calculated by the harmonic theory of Allen and Feldman, in r²SCAN+rVV10 without spin, by our plane-wave PAW DFT code. That relaxed the cell's atoms again at its volume, to 0.003 eV/Å, and found its force constants by perturbation theory, at 500 eV and Γ. They were interpolated to 4×4×4 wavevectors, with the long-ranged forces of the Born charges. A mode's diffusivity sums its couplings to the others by the heat flux, and we gave that sum's delta function a Gaussian's standard deviation of 1.4 meV, which is four spacings of the lower half of the modes. The modes have Bose–Einstein statistics, and the structure is frozen at every temperature. Anharmonicity, the long free paths of sound waves, any electrons' heat and a film's interfaces are left out.", "known_error": "It usually reads low, and it failed its check on films. For about 55 bulk oxide glasses at room temperature, it gave a median 0.8 of the measured value, and 0.65 to 1.1 for eight in ten. About a quarter of those were measured as diffusivities, which we multiplied by our own heat capacities. For 19 oxide and nitride films the median was 0.8 too, but that range was 0.5 to 1.6, and it predicted the changes between one laboratory's films no better than assuming none. In–Zn and In–Ga–Zn oxides read 0.45 to 0.75, and no oxide of Hf or Zr could be checked. Other temperatures are nearly unchecked, and the cold values can be much lower still, as Si₃N₄'s was at 100 K.", "cautions": ["Some of these results are doubtful; see the notes after them."], "at_300_k_w_per_m_k": 0.862, "along_x_y_and_z_at_300_k_w_per_m_k": [0.887, 0.802, 0.896], "by_temperature_w_per_m_k": {"100 K": 0.378, "150 K": 0.561, "200 K": 0.695, "250 K": 0.791, "300 K": 0.862, "400 K": 0.953, "500 K": 1.01, "600 K": 1.04}, "notes_on_the_results": {"cautions": ["In this cell, some interpolated modes away from Γ are imaginary, and are left out.", "In this cell, halving or doubling the Gaussian changes the value at 100 K by 16%."]}}, "dielectric_response": {"method": "Perturbation theory in r²SCAN+rVV10 by our DFT code, on a shifted 2×2×2 mesh, with the ions' part from the harmonic modes at Γ. One soft mode can dominate that part in a cell.", "known_error": "These weren't themselves checked against measurements. In 356 oxide cells both constants were a median 2% above those of a method in VASP, whose static constant erred by about 25% against measured oxides. That one was 1.6 to 1.8 times too high for five of nine films with much La or Zr, and only 0.4 to 0.6 of the four highest measured constants, those of Nb₂O₅, SrTa₂O₆, LaLuO₃ and a bismuth borate.", "electronic_dielectric_constant": 3.36, "static_dielectric_constant": 10.3, "mean_born_charges_e": {"Al": 2.58, "Ba": 2.67, "N": -2.31, "O": -1.98, "Si": 2.93}}, "run_times": ["r²SCAN+rVV10 relaxation, perturbation theory with a field and Allen–Feldman sums in our DFT code (100 atoms): 392 s on 16 vCPUs (AMD EPYC)."]}